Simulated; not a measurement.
{"formula": "CaN2", "space_group": "I4/mmm", "property": "thermal expansion", "method": {"name": "the quasi-harmonic approximation to first order (Grüneisen's relation), by finite displacements in r²SCAN", "program": "The DFT code for the forces and stresses, with our own scripts for the phonons and their sums", "known_error": "In our test of r²SCAN on 24 metals, mostly elements, the mean coefficient near 300 K was typically 10% from the measured one, and nine in ten were within 27%, while along an axis r²SCAN and PBEsol differed by up to 7 × 10⁻⁶/K in seven metals, and by 17 in a layered one."}, "notes": ["The phonons are frozen waves at 2 special wavevectors, in supercells of up to 24 atoms, with the crystal pulled and pushed by up to 0.8%.", "The modes and the stiffness are kept as at 0 K, so above 300 K a real crystal's coefficient usually rises further than these do.", "The full quasi-harmonic approximation, which lets the crystal soften as it swells, is no surer than the first order. Here the full approximation takes each frequency as a straight line in the strain. In our test on seven cubic crystals, a fifth to a third of its rise over the first-order value came from that simplification.", "In our test, a finer set of wavevectors typically moved the Grüneisen parameter of a group of modes by under 0.1, but by up to 0.4, and its mean frequency by up to 6%.", "The listed modes are at the volume of 0 K, and their Grüneisen parameters are for pressure from all sides. A single mode's is less sure than a group's, above all at a low frequency.", "In a metal the axes are much less sure than their mean.", "Left out are defects, melting and other changes of phase, and any anharmonicity beyond the modes' shift with strain.", "The spins are held in their order of 0 K at every temperature, so the change of volume as that order is lost, as in Invar, is left out too, as is their heat capacity.", "Heat's excitation of an ion's low-lying d or f levels isn't calculated, so where such levels are unequally filled the axes can be far off.", "In our test of r²SCAN on magnetic metals, the mean coefficient was 1% too high for Fe, 18% too high for Co, 19% too low for Ni (against values from memory), and 2.4 times the measured one for Cr, which is near its Néel point.", "A mean coefficient is over the directions, and at one temperature unless a range is named. The bulk moduli are Reuss's bound. Those at 0 and 300 K are the static lattice's at those temperatures' volumes, so they have only the softening that comes from swelling. The modes are grouped by frequency, and their Grüneisen parameters are weighted by heat capacity. Those, the thermal pressures and any compliances are at the volume of 0 K with zero-point motion, and the mean coefficient is the thermal pressure over three times the modulus there.", "Wavevectors q are in the reciprocal axes of the conventional cell."], "caution": "Some of these results are doubtful; see the notes after them.", "values": {"mean_linear_expansion_at_300_K_1e-6_per_K": 19.6, "expansion_by_axis_at_300_K_1e-6_per_K": {"a": 24, "b": 24, "c": 10.9}, "thermal_pressure_by_axis_at_300_K_MPa_per_K": {"a": 4.6, "b": 4.6, "c": 4.7}, "compliances_at_0_K_per_TPa": {"S11 + S12": 5.7, "S13": -0.48, "S33": 3.26}, "mean_linear_expansion_by_temperature_1e-6_per_K": {"100 K": 9.3, "200 K": 17.2, "300 K": 19.6, "400 K": 21, "500 K": 21, "700 K": 21, "1000 K": null, "1300 K": null}, "mean_linear_expansion_from_300_to_1000_K_1e-6_per_K": null, "fully_quasi_harmonic_expansion_at_300_K_1e-6_per_K": 22, "electrons_part_of_expansion_1e-6_per_K": -0.3, "mean_gruneisen_parameter_at_300_K": 1.81, "mean_frequency_by_third_of_the_modes_cm-1": {"lowest": 157, "middle": 266, "highest": 678}, "gruneisen_parameter_by_third_of_the_modes": {"lowest": 1.7, "middle": 2.2, "highest": 1.5}, "part_of_mean_expansion_by_third_of_the_modes_1e-6_per_K": {"lowest": 7.5, "middle": 8.6, "highest": 3.9}, "thermal_pressure_at_300_K_MPa_per_K": 4.6, "zero_point_swelling_percent_of_volume": 1.21, "volume_at_300_K_Å3_per_atom": 13.2, "density_at_300_K_g_per_cm3": 2.86, "static_bulk_modulus_GPa": 82, "bulk_modulus_at_0_K_GPa": 78, "bulk_modulus_at_300_K_GPa": 75, "heat_capacity_at_constant_pressure_at_300_K_J_per_K_mol_atoms": 20.7, "specific_heat_at_300_K_J_per_g_K": 0.91, "electrons_part_of_heat_capacity_J_per_K_mol_atoms": 0.1, "calculated_wavevectors": [{"at": "q = (1/4, 1/4, 1/4)", "percent_of_zone": 50.0, "modes_as_cm-1_and_gruneisen_parameter": [[114, 0.1], [144, 2.0], [168, 2.8], [244, 3.2], [259, 1.86], [293, 1.58], [318, 1.68], [330, 1.3], [1431, 0.19]]}, {"at": "q = (1/4, 1/4, 3/4)", "percent_of_zone": 50.0, "modes_as_cm-1_and_gruneisen_parameter": [[168, 1.5], [168, 2.5], [179, 1.55], [255, 2.72], [261, 1.94], [285, 1.71], [310, 1.7], [313, 1.51], [1370, 0.14]]}]}, "structure": {"cell": {"a": 3.603, "c": 5.96}, "sites": [["Ca", "2a", 0, 0, 0], ["N", "4e", 0, 0, 0.3943]], "relaxed_in": "r²SCAN", "starting_structure": "a calculated one from the Materials Project"}, "measured": ["The measured bulk modulus is 89 GPa, or 106 GPa with its pressure derivative fitted, at 298 K, by x-ray diffraction under pressure, on a powder (Schneider, thesis, 2013)."], "ground_state": {"method": "r²SCAN", "program": "dft", "energy_above_hull_meV_per_atom": 0, "magnetic_order": "antiferromagnetic"}, "notes_on_the_results": {"notes": ["The wavevectors were chosen by the learned potential PET-OMat, which gives 20.5 × 10⁻⁶/K for the mean coefficient at 300 K, on a structure that the potential relaxed and DFT didn't. In our tests such a set typically missed a denser one's mean coefficient by 1%, and one time in ten by 4%, and an axis by three times as much.", "By 1000 K its length along an axis has changed by over 1.7%, beyond which this first-order theory isn't trusted. At face value, and if the crystal stays solid, its mean coefficients in 10⁻⁶/K are 21.3 at 1000 K, 21.2 at 1300 K and an average of 21.1 from 300 to 1000 K, none of which is counted as a result.", "No mode at these wavevectors has a negative Grüneisen parameter.", "In DFT the crystal has no imaginary mode at the wavevectors that were calculated for these numbers, near the volume that zero-point motion gives it. The electrons are smeared by 0.25 eV, which can hide an instability that comes from states near the Fermi level. The crystal is stable throughout the zone in the learned potential PET-OMat, on a structure that the potential relaxed and DFT didn't.", "A separate calculation of its harmonic spectrum, by frozen waves, found no imaginary mode at its own wavevectors.", "The remaining notes are on the crystal's structure and ground state.", "Only some starts reach its moments, and DFT often gives such a metal moments that the real one lacks, so this one's may not be real.", "The ground state's bands, in r²SCAN, touch or overlap only slightly, and that functional can close a real gap."]}, "run_times": {"this_property": ["The learned potential PET-OMat, relaxation, and quasi-harmonic phonons in supercells (3-atom unit cell): 79 s on 4 vCPUs (AMD EPYC).", "r²SCAN single point, 12 runs (6 atoms, 1,694 k-points, spin-polarised): 20 to 29 s each on 4 vCPUs (Intel Xeon), summing to 5.1 min.", "r²SCAN single point, 24 runs (24 atoms, 100 k-points, spin-polarised): 21 to 79 s each on 16 vCPUs, summing to 12 min.", "Together these used 3.7 vCPU-hours."]}}